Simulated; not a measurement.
{"formula": "HfRuIrIn", "space_group": "F-43m", "property": "Mössbauer parameters", "of": {"nucleus": "193Ir"}, "method": {"name": "r²SCAN", "program": "dft", "known_error": "In our tests its isomer shifts missed 7 measured ones by 0.12 mm/s on average, of a range of 2.5, but none was in an alloy."}, "notes": ["The parameters are for atoms at rest. They are calculated with harder PAW data than usual. Velocities are for the γ ray of 73 keV.", "The isomer shift is against Ir metal, from the density at the nucleus by a straight line that is fitted to the measured shifts of 7 sites. So few sites make the known error itself unsure, and five of them are complex ions, which we calculated in salts of our own choice.", "The values leave out spin–orbit coupling."], "values": {"sites": {"Ir": {"isomer_shift_mm_per_s": -0.31, "quadrupole_splitting_mm_per_s": 0}}}, "structure": {"cell": {"a": 6.433}, "sites": [["Hf", "4a", 0, 0, 0], ["Ru", "4c", 0.25, 0.25, 0.25], ["Ir", "4d", 0.75, 0.75, 0.75], ["In", "4b", 0.5, 0.5, 0.5]], "relaxed_in": "r²SCAN", "starting_structure": "a calculated one from the Open Quantum Materials Database"}, "ground_state": {"method": "r²SCAN", "program": "dft", "energy_above_hull_meV_per_atom": 0, "magnetic_order": "none"}, "notes_on_the_results": {"notes": ["By Löwdin's projections, Ir's d orbitals hold 8.07 electrons. These counts move charge from anions to cations, so they compare only between sites with like neighbours, and to about 0.03 electron."]}, "run_times": {"this_property": ["r²SCAN single point with electric field gradients, 2 runs (4 atoms, 800 eV cutoff): 36 s (18×18×18 k-mesh) and 72 s (25×25×25 k-mesh) on 4 vCPUs (AMD EPYC).", "r²SCAN single point (4 atoms, 15×15×15 k-mesh): 13 s on 4 vCPUs (AMD EPYC).", "Together these used 8.1 vCPU-minutes."]}}